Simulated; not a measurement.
{"formula": "Y3MgO", "space_group": "Pm-3m", "property": "relaxed structure and formation energy", "method": {"name": "r²SCAN", "program": "dft", "known_error": "On compounds other than oxides and halides in our tests, it missed measured formation enthalpies by 0.06 eV per atom and volumes by 1.6% on average. Its competing phases and elements may have used one too. Put on one zero, their energies agreed within 0.13 meV per atom in nine of ten, but about one magnetic run in fifty ended in another state."}, "notes": ["A learned potential took the relaxation's first steps, and DFT finished it. No distortion of lower symmetry was looked for, except any that an order of spins or orbitals brings, so the crystal may be unstable against one.", "The hull is built from a list of measured and predicted phases of these elements, in the same method. Most of those were relaxed by a learned potential and then loosely by DFT, which in a few left the potential's cell as it was.", "In our tests the cohesive energies of 22 transition metals missed by 0.4 eV per atom on average, and a compound carries its elements' errors in proportion.", "The states at the Fermi level are averaged over about 0.1 eV.", "The formation energy is relative to hcp Y (ferromagnetic in r²SCAN, unlike the real metal; the moments lower it by about 40 meV per atom), hcp Mg and O₂ molecules.", "Our list of phases has no other structure of this formula, so none was compared."], "structure": {"cell": {"a": 4.835}, "sites": [["Y", "3c", 0, 0.5, 0.5], ["Mg", "1a", 0, 0, 0], ["O", "1b", 0.5, 0.5, 0.5]], "relaxed_in": "r²SCAN", "before_relaxation": {"source": "a calculated one from the Alexandria database", "space_group": "Pm-3m", "cell": {"a": 4.853}, "sites": [["Y", "3c", 0, 0.5, 0.5], ["Mg", "1a", 0, 0, 0], ["O", "1b", 0.5, 0.5, 0.5]]}}, "values": {"formation_energy_eV_per_atom": -1.307, "energy_above_hull_meV_per_atom": 28, "cohesive_energy_eV_per_atom": 4.69, "band_gap_eV": 0.0, "states_at_fermi_level_per_eV_per_atom": 0.45, "unenhanced_sommerfeld_coefficient_mJ_per_K2_per_mol_of_atoms": 1.06, "density_g_per_cm3": 4.51, "volume_Å3_per_atom": 22.6, "magnetic_order": "none", "dimensions_of_bonding": 3, "is_polar": false, "nearest_neighbours_Å": {"Y–O": 2.42, "Y–Mg": 3.42}, "neighbours": {"Y": "2 O at 2.42 Å (180° apart), 8 Y at 3.42 Å and 4 Mg at 3.42 Å", "Mg": "12 Y at 3.42 Å [cuboctahedron]", "O": "6 Y at 2.42 Å [OY₆ octahedron]"}, "lowest_mixture_of_other_formulas": [{"formula": "YMg", "space_group": "Pm-3m", "share_of_atoms": 0.4, "formation_energy_eV_per_atom": -0.112, "structure_is_from": "the Materials Project"}, {"formula": "Y2O3", "space_group": "Ia-3", "share_of_atoms": 0.333, "formation_energy_eV_per_atom": -3.871, "structure_is_from": "the Materials Project"}, {"formula": "Y", "share_of_atoms": 0.267}], "energy_above_that_mixture_meV_per_atom": 28}, "notes_on_the_results": {"notes": ["The relaxed crystal is itself among the listed phases, one from Alexandria.", "No lower state came from starting with parallel spins."]}, "run_times": {"relaxation_and_ground_state": ["The learned potential PET-MAD, first guess at the structure, which DFT may not use (5 atoms): 9 s on 4 vCPUs (AMD EPYC).", "r²SCAN single point, 5 runs (5 atoms): from 4 s (250 k-points, light settings) to 7 s (250 k-points, spin-polarised, light settings) on 4 vCPUs, summing to 27 s.", "r²SCAN relaxation (5 atoms, 500 k-points, 4 steps): 5 s on 4 vCPUs (Intel Xeon 6975P-C).", "r²SCAN single point with band energies (5 atoms, 500 k-points, bands at 85 k-points): 7 s on 4 vCPUs (Intel Xeon Platinum 8375C).", "Together these used 3.2 vCPU-minutes."]}}